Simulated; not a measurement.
{"formula": "Mg3Ni2In7", "space_group": "Cmmm", "property": "optical response and colour of a metal", "method": {"name": "r²SCAN", "program": "dft", "known_error": "In our tests on 21 metals, its reflectance near 633 nm missed the measured one by 4 percentage points in the median, but by 19 to 28 in copper, TiN and AuAl₂, and in an earlier test by 38 in VN."}, "notes": ["The spectrum is that of independent particles, without local fields or spin–orbit coupling. The free electrons' damping isn't calculated, but taken as 0.1 eV. The transitions between bands are smeared by 0.1 eV, and their lifetimes, which would smooth peaks and dips, are left out.", "A reflectance is a flat surface's at normal incidence, and the colour is that of its mirror reflection in daylight. They and ε are means over polarisations. The film is free-standing and has that mean ε, and the sunlight is AM1.5G. The sphere is far smaller than the wavelength, and a value for a range is a mean over photon energy. The dip is the lowest clear local minimum from 390 to 750 nm, and its place is only rough.", "The lowest plasmon is taken as the first energy at which ε₁ rises through zero with an ε₂ under 2, or under 5 if that zero is sharp. The strongest peak of energy loss can lie far higher. Over 8 eV ε₁ often grazes zero, so the plasmon can be many eV wide, and another zero could have counted. Its energy hasn't been tested against measurement."], "structure": {"cell": {"a": 4.425, "b": 26.096, "c": 4.44}, "sites": [["Mg", "2a", 0, 0, 0], ["Mg", "4j", 0, 0.2055, 0.5], ["Ni", "4i", 0, 0.1444, 0], ["In", "2c", 0.5, 0, 0.5], ["In", "4i", 0, 0.297, 0], ["In", "4i", 0, 0.412, 0], ["In", "4j", 0, 0.0919, 0.5]], "relaxed_in": "r²SCAN", "starting_structure": "a calculated one from the Alexandria database"}, "values": {"unscreened_plasma_energy_of_free_electrons_eV": 6.25, "least_unscreened_plasma_energy_over_polarisations_eV": 5.8, "polarisation_of_plasmon_and_onset": "along a", "lowest_plasmon_eV": 11.75, "interband_onset_eV": null, "reflectance_percent": {"450 nm": 71, "550 nm": 71, "633 nm": 73, "650 nm": 73}, "permittivity_at_633_nm": {"ε1": -18, "ε2": 22}, "dip_in_reflectance": {"wavelength_nm": 500, "reflectance_percent": 69}, "interband_ε2": {"0.5 eV": 129, "0.75 eV": 84, "1 eV": 47, "1.25 eV": 31, "1.5 eV": 26, "2 eV": 21, "3 eV": 12, "5 eV": 2.8}, "plasmonic_quality_−ε1/ε2_at_633_nm": 0.79, "colour_CIELAB": {"L*": 87, "a*": 2, "b*": 0, "C*": 2}, "sunlight_absorbed_by_an_opaque_piece_percent": 23, "daylight_through_a_10_nm_film_percent": 19, "width_of_hyperbolic_range_eV": 0.0, "absorption_of_a_small_sphere_in_water_um2_per_um3": {"400 to 700 nm": 11, "700 to 1350 nm": 2.7}, "mean_interband_ε2_from_800_to_2500_nm": 58}, "ground_state": {"method": "r²SCAN", "program": "dft", "energy_above_hull_meV_per_atom": 61, "magnetic_order": "none"}, "notes_on_the_results": {"notes": ["The free electrons' plasma energy is 6.25 eV (6.6 along a, 5.8 along b and 6.3 along c). The plasmon is given for light polarised along a, where the crystal conducts best. With the transitions between bands, the lowest plasmon lies at 11.75 eV, where that polarisation's ε₁ rises through zero and ε₂, with the free electrons' part, is 0.31.", "For light polarised along a, the ε₂ of the transitions between bands is already over 1 at 0.3 eV, the lowest energy that is looked at, so no onset is given. A clear window, in which it stays under 1 just above the plasmon, is looked for only where the plasmon lies under 5 eV.", "At 633 nm, depending on the polarisation, it reflects 71% along a, 76% along b and 71% along c, a contrast of 5 points.", "The absorption of a small sphere of it in water has no strong, clear peak between 0.5 and 5 eV, but rises to 118 μm² per μm³ by 5 eV. The sphere's plasmon needs ε₁ near −3.5 and a small ε₂."]}, "run_times": {"this_property": ["r²SCAN single point with independent-particle optics (12 atoms, 240 k-points, 165 bands, k·p interpolation between the k-points): 2.8 min on 4 vCPUs (AMD EPYC)."]}}